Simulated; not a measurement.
{"material": "A free film of antipolar orthorhombic (Pbca) HfO2 with (210) faces, 8 layers of cations thick, at its crystal's own lattice, with 6 × (H2O taken up) on each face of the cell", "series": ["A free film of antipolar orthorhombic (Pbca) HfO2 with (210) faces, 8 layers of cations thick, at its crystal's own lattice, with both faces ended alike. What changes is the ending.", "A free film of antipolar orthorhombic (Pbca) HfO2 with (210) faces, 8 layers of cations thick, at its crystal's own lattice, with n × (H2O taken up) on each face of the cell. What changes is the number n.", "A free film of a compound in the phase antipolar orthorhombic (Pbca) with (210) faces, 8 layers of cations thick, at its crystal's own lattice, with 6 × (H2O taken up) on each face of the cell. What changes is the compound."], "method": "Plane-wave PAW DFT in VASP 6.6.1, with static nuclei and a 600 eV cutoff, on a neutral periodic film of Hf32O76H24 with 14 Å of vacuum and a dipole correction. It was cut from the crystal's r²SCAN+rVV10 structure (indexed on a cell of 9.976, 5.215 and 5.042 Å at 90.0°, 90.0° and 90.0°), with a face of 5.042 × 14.434 Å at 90.0°. Energies are on a 2×1 k-mesh that is shifted off Γ. Levels are on a 2×2 one with Γ, which can miss a band's edge, and so are HSE06's energies, as differences from r²SCAN+rVV10's. One-shot HSE06 is HSE06's energy and levels on r²SCAN+rVV10's orbitals, without self-consistency. There is no vibrational energy, substrate or electrode. The learned potential PET-MAD, with an electrostatic term of ours, relaxed 1048 arrangements of a face on 2 cuts of the crystal, with the inside held, and then 64 whole films. It also relaxed 12 starts made from the forms that like films take at another thickness or strain, in a smaller cell or in a like compound. This film comes from such a start. With steps from PET-MAD, r²SCAN+rVV10 relaxed 8 structures, and this is the lowest that keeps the phase. The others ended +0.37, +0.88, +0.92, +0.93, +0.93, +1.00 and +1.07 eV from it. No larger cell was searched, and no other phase unless this film or a like one fell into it. Every atom was free, with no symmetry. The other functionals' values are single points on that structure and on its crystal's. By our own marks, a film keeps its phase if at most a twentieth of its middle layers' bonds break, as few are new, and as vectors they lie within 0.35 Å of the crystal's on average. A bond that moves by over 1.2 Å counts as broken.", "known_errors": ["r²SCAN+rVV10's adsorption energies of water, with no vibrations, against 10 heats measured on oxides' powders: 39% off on average (our mark is 25%), and 10 are too large in size; the changes between them are 59% off (mark 50%), and 26 of 33 go the right way. This missed our marks.", "r²SCAN+rVV10's adsorption energies of water and ammonia, with no vibrations, against 6 from thermal desorption off single faces of TiO2 and MgO: 24% off on average (our mark is 25%), and 5 are too large in size; the changes between them are 40% off (mark 50%), and 6 of 6 go the right way. This met our marks.", "r²SCAN+rVV10's surface energies with water, against 7 measured on powders: 62% off on average (our mark is 25%), and 0 are too large in size; the changes between them are 92% off (mark 50%), and 13 of 17 go the right way. This missed our marks.", "The crystals' ionisation energies in HSE06, one-shot or self-consistent, against 9 from photoemission on oxides and GaN: 7% off on average (our mark is 10%), and 3 are too large in size; the changes between them are 71% off (mark 50%), and 24 of 27 go the right way. This missed our marks.", "A search with twice the effort, from another seed, found a lower form, by over 0.02 J/m², in 3 of 34 films with an ending or moved ions that keep their phase. The largest gain was 0.09 J/m², or 8% of their mean surface energy.", "The records give the forms so found, but a film with no such start may have missed as much.", "With hydrogen on the faces, the levels depend on which of several nearly tied arrangements is lowest. In 33 of our first 94 watered films with several forms, those within 0.1 eV of each other differed by over 0.5 eV in the vacuum's step, and by up to 1.9 eV, or 30% of an ionisation energy.", "In PBEsol, Quantum ESPRESSO's energies for each area differ from VASP's by 1.1% on average, in 82 of our bare films.", "On average over the 348 of our bare HfO2 films that had both, one-shot HSE06 differs from self-consistent HSE06 by 0.3% in the energy for each area, +0.05 eV (+0.6%) in the ionisation energy and +0.13 eV (+2.5%) in the gap.", "Another code, our DFT code, with its own PAW files, puts the polar, antipolar and tetragonal crystals' r²SCAN+rVV10 energies over the monoclinic's within 2.1 meV per cation of VASP's, and within 3.5%."], "thickness_at_the_crystal's_density_nm": 1.44, "r²SCAN+rVV10_phase": "Of the 156 bonds that its middle has as cut, it has broken 0, and it has made 0 new. As vectors they lie 0.03 Å from the crystal's. The coordination there is 6.9. So it keeps its phase.", "energies": {"about": "The film's energy over that of its crystal and the gases, for the area of its two faces, so it's their mean. The cell takes up 12 H2O, as free molecules at 0 K.", "surface_energy_J_per_m2": {"r²SCAN+rVV10": -0.287, "r²SCAN": -0.341, "PBEsol": -0.404, "LDA": -0.724, "one-shot HSE06": -0.229}, "the_compound's_usual_phase": "monoclinic (P2₁/c)", "the_film's_energy_over_that_phase's_crystal_and_the_gases_meV_per_cation": {"r²SCAN+rVV10": -57.5, "r²SCAN": -52.8, "PBEsol": -72.4, "LDA": -176.6, "one-shot HSE06": -8.1}, "its_own_crystal's_part_of_that_meV_per_cation": {"r²SCAN+rVV10": 24.0, "r²SCAN": 44.1, "PBEsol": 42.3, "LDA": 28.9, "one-shot HSE06": 56.9}, "coverage": "8.25 × (H2O taken up) per nm²", "energy_of_the_change_from_the_bare_film_eV": {"for": "each (H2O taken up)", "r²SCAN+rVV10": -1.778, "r²SCAN": -1.624, "PBEsol": -1.565, "LDA": -1.955, "one-shot HSE06": -1.422, "methods_agree_on_the_sign": "yes"}}, "r²SCAN+rVV10_stress": {"about": "The film's stress beyond its crystal's, as the mean of its two faces. It's positive where a face would shrink, and x is along the cell's first axis.", "surface_stress_N_per_m": {"xx": -0.47, "yy": -0.05, "xy": 0.0}}, "levels_eV": {"the_top's_vacuum_over_the_bottom's": {"r²SCAN+rVV10": 0.0, "r²SCAN": 0.0, "PBEsol": 0.0, "LDA": 0.0}, "about_the_edges": "Against the vacuum beside each face. The film's own edges are its last filled and first empty levels, wherever in the film they lie. The crystal's edges are those of the bulk, placed by the mean potential at the middle layers' cations, so they leave out surface states and confinement.", "the_film's_own_edges": {"r²SCAN+rVV10": {"top": {"ionisation_energy": 6.36, "electron_affinity": 1.37}, "bottom": {"ionisation_energy": 6.35, "electron_affinity": 1.37}, "gap": 4.98}, "one-shot HSE06": {"top": {"ionisation_energy": 7.12, "electron_affinity": 0.87}, "bottom": {"ionisation_energy": 7.12, "electron_affinity": 0.87}, "gap": 6.25}}, "the_crystal's_edges": {"r²SCAN+rVV10": {"top": {"ionisation_energy": 6.38, "electron_affinity": 1.46}, "bottom": {"ionisation_energy": 6.38, "electron_affinity": 1.46}, "gap": 4.92}, "one-shot HSE06": {"top": {"ionisation_energy": 7.14, "electron_affinity": 0.96}, "bottom": {"ionisation_energy": 7.14, "electron_affinity": 0.96}, "gap": 6.18}}, "change_in_the_crystal's_ionisation_energy_from_the_bare_film_as_the_faces'_mean": {"r²SCAN+rVV10": -0.01, "one-shot HSE06": -0.01, "methods_agree_on_the_sign": "too close to tell"}}, "r²SCAN+rVV10_structure": {"about": "Coordinations are Hoppe's effective ones, with their weighted bond lengths. An anion's charge is Bader's, with its hydrogens'. A face's anions are those down to 1.2 Å under its outer layer of cations.", "space_group_within_0.05_A": "P2_1/c", "its_cut_leaves_two_like_faces": true, "the_crystal": {"coordination": 6.9, "bond_A": 2.132, "bader_charge_e": 2.66, "anions": ["8 O on 3 cations at 2.10 Å, -1.33 e", "8 O on 4 cations at 2.17 Å, -1.34 e"]}, "layers_of_cations_from_the_top": {"coordination": [6.8, 6.8, 6.9, 6.9, 6.9, 6.9, 6.8, 6.8], "bond_A": [2.129, 2.13, 2.133, 2.133, 2.133, 2.133, 2.13, 2.129], "bader_charge_e": [2.68, 2.66, 2.66, 2.66, 2.66, 2.66, 2.66, 2.68]}, "spacings_between_them_A": [1.587, 2.027, 1.571, 2.044, 1.571, 2.027, 1.588], "their_changes_from_the_crystal's_percent": [2.5, -1.4, 1.4, -0.6, 1.4, -1.4, 2.5], "each_face's_anions_and_any_foreign_ones_inside": {"top": ["6 O on 3 cations at 2.09 Å, -1.31 e", "4 OH on 1 cation at 2.09 Å, -0.68 e", "2 OH on 2 cations at 2.16 Å, -0.69 e", "2 OH on 3 cations at 2.25 Å, -0.68 e", "2 OH2 on 1 cation at 2.20 Å, -0.01 e"], "bottom": ["6 O on 3 cations at 2.09 Å, -1.31 e", "4 OH on 1 cation at 2.09 Å, -0.68 e", "2 OH on 2 cations at 2.16 Å, -0.69 e", "2 OH on 3 cations at 2.25 Å, -0.68 e", "2 OH2 on 1 cation at 2.20 Å, -0.01 e"]}, "cell_A": [[5.042, 0.0, 0.0], [0.0, 14.434, 0.0], [0.0, 0.0, 31.4]], "fractional_positions": {"H": "0.9512 0.6838 0.7773; 0.5490 0.1838 0.7773; 0.5714 0.4733 0.7734; 0.9298 0.9733 0.7734; 0.5719 0.6227 0.7592; 0.9284 0.1227 0.7592; 0.1706 0.1961 0.7541; 0.3296 0.6961 0.7541; 0.1441 0.3562 0.7310; 0.3561 0.8562 0.7310; 0.1304 0.5831 0.7284; 0.3699 0.0832 0.7284; 0.6303 0.5222 0.2716; 0.8697 0.0223 0.2716; 0.6441 0.7491 0.2690; 0.8561 0.2491 0.2690; 0.8297 0.4093 0.2459; 0.6704 0.9093 0.2459; 0.0719 0.4826 0.2408; 0.4281 0.9826 0.2408; 0.0710 0.6321 0.2266; 0.4284 0.1321 0.2265; 0.4514 0.4217 0.2227; 0.0487 0.9217 0.2227", "O": "0.6765 0.5144 0.7564; 0.8242 0.0144 0.7563; 0.5325 0.6907 0.7558; 0.9677 0.1907 0.7558; 0.0363 0.6939 0.7503; 0.4639 0.1939 0.7503; 0.0030 0.3510 0.7103; 0.4972 0.8510 0.7103; 0.3653 0.0365 0.7058; 0.1350 0.5365 0.7058; 0.5121 0.3612 0.7008; 0.9881 0.8612 0.7008; 0.6320 0.6094 0.6783; 0.8682 0.1094 0.6783; 0.1294 0.7109 0.6672; 0.3709 0.2109 0.6672; 0.8739 0.2781 0.6397; 0.6263 0.7781 0.6397; 0.0005 0.4673 0.6381; 0.4996 0.9673 0.6381; 0.4980 0.4648 0.6376; 0.0022 0.9648 0.6376; 0.5030 0.1143 0.5929; 0.9972 0.6143 0.5929; 0.3742 0.3047 0.5913; 0.1260 0.8047 0.5913; 0.0030 0.1216 0.5900; 0.4972 0.6216 0.5900; 0.8744 0.3702 0.5629; 0.6258 0.8702 0.5629; 0.3725 0.4741 0.5519; 0.1277 0.9741 0.5519; 0.9983 0.2237 0.5247; 0.5018 0.7237 0.5247; 0.8715 0.5392 0.5236; 0.6287 0.0392 0.5236; 0.4992 0.2296 0.5224; 0.0010 0.7296 0.5224; 0.5010 0.3757 0.4776; 0.9992 0.8757 0.4776; 0.3715 0.5661 0.4764; 0.1286 0.0661 0.4764; 0.0018 0.3817 0.4753; 0.4984 0.8817 0.4753; 0.6276 0.1312 0.4480; 0.8725 0.6312 0.4480; 0.1258 0.2351 0.4371; 0.3743 0.7352 0.4371; 0.9972 0.4837 0.4100; 0.5029 0.9837 0.4100; 0.6259 0.3006 0.4087; 0.8743 0.8006 0.4087; 0.4972 0.4911 0.4071; 0.0029 0.9911 0.4071; 0.9980 0.6406 0.3624; 0.5021 0.1406 0.3624; 0.5005 0.6381 0.3619; 0.9996 0.1381 0.3619; 0.1262 0.3272 0.3603; 0.3739 0.8272 0.3603; 0.8708 0.8944 0.3328; 0.6293 0.3944 0.3328; 0.1320 0.4960 0.3217; 0.3681 0.9960 0.3217; 0.0120 0.7441 0.2992; 0.4881 0.2441 0.2992; 0.6350 0.5689 0.2942; 0.8650 0.0689 0.2942; 0.9971 0.2543 0.2897; 0.5030 0.7543 0.2897; 0.5364 0.4115 0.2497; 0.9637 0.9115 0.2497; 0.0326 0.4146 0.2442; 0.4675 0.9146 0.2442; 0.1761 0.5909 0.2436; 0.3235 0.0909 0.2436", "Hf": "0.7736 0.7354 0.7012; 0.7266 0.2354 0.7012; 0.7456 0.4765 0.6942; 0.7547 0.9765 0.6942; 0.2489 0.3459 0.6496; 0.2513 0.8459 0.6496; 0.2422 0.0874 0.6447; 0.2580 0.5874 0.6447; 0.7456 0.4955 0.5844; 0.7546 0.9955 0.5844; 0.7477 0.2372 0.5807; 0.7525 0.7372 0.5807; 0.2560 0.1080 0.5348; 0.2442 0.6080 0.5348; 0.2459 0.3486 0.5303; 0.2543 0.8486 0.5303; 0.7543 0.2567 0.4697; 0.7459 0.7567 0.4697; 0.7560 0.9973 0.4652; 0.7442 0.4973 0.4652; 0.2525 0.3682 0.4193; 0.2476 0.8682 0.4193; 0.2455 0.6098 0.4156; 0.2546 0.1098 0.4156; 0.7580 0.5179 0.3553; 0.7421 0.0179 0.3553; 0.7489 0.7594 0.3504; 0.7512 0.2594 0.3504; 0.2455 0.6289 0.3058; 0.2546 0.1289 0.3058; 0.2736 0.3700 0.2988; 0.2265 0.8700 0.2988"}}, "run_times": ["a crystal's r²SCAN+rVV10 relaxation in VASP, with steps from PET-MAD, 2 runs (12 to 24 atoms): 473 to 482 s each on 16 vCPUs (AMD EPYC).", "a search of the faces with the learned potential PET-MAD, 7 runs (96 to 132 atoms): 353 to 1,485 s each on 16 vCPUs (AMD EPYC).", "a film's r²SCAN+rVV10 relaxation in VASP, with steps from PET-MAD, 12 runs (96 to 132 atoms): 719 to 6,024 s each on 32 vCPUs (AMD EPYC, Intel Xeon).", "relaxations with the learned potential PET-MAD, 5 runs (96 to 132 atoms): 31 to 114 s each on 8 vCPUs (AMD EPYC, Intel Xeon).", "a film's single points in VASP, in r²SCAN+rVV10, r²SCAN, PBEsol and the LDA, with Bader's charges by critic2, 2 runs (96 to 132 atoms): 1,874 to 3,303 s each on 32 vCPUs (AMD EPYC, Intel Xeon).", "a film's one-shot HSE06 single point in VASP, after one in r²SCAN+rVV10, 2 runs (96 to 132 atoms): 2,486 to 8,419 s each on 32 vCPUs (AMD EPYC).", "a crystal's single points in VASP, in r²SCAN+rVV10, r²SCAN, PBEsol and the LDA, with Bader's charges by critic2, 3 runs (12 to 24 atoms): 176 to 404 s each on 16 vCPUs (AMD EPYC).", "a crystal's one-shot HSE06 single point in VASP, after one in r²SCAN+rVV10, 2 runs (24 atoms): 238 to 648 s each on 16 vCPUs (AMD EPYC).", "a crystal's one-shot HSE06 single point in VASP, after one in r²SCAN+rVV10 (12 atoms): 135 s on 8 vCPUs (AMD EPYC).", "a molecule's r²SCAN+rVV10 relaxation in VASP, and its single points in the other functionals (3 atoms): 457 s on 16 vCPUs (AMD EPYC)."]}